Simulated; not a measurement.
{"formula": "TlNiCo3O8", "space_group": "C2/m", "property": "magnetic ordering temperature, exchange couplings and magnons", "method": {"name": "r²SCAN+U (U = 2.4 eV on Ni and 2.3 eV on Co) fit to collinear orders' energies, with a classical Monte Carlo", "program": "The DFT code and UppASD 6.0.2", "known_error": "On oxides and fluorides with a U it was mostly too low, and came within a quarter of the measured ordering temperature for 7 of 9 in our first test but only 1 of 11 in a second, where it gave 0.1 to 2 times the measured one, and it was far too high for a ferromagnetic iodide."}, "notes": ["The couplings are from the energies of collinear orders, with the relaxed crystal held. 19 runs were made, in cells of up to 52 atoms. The k-meshes have 30 to 60 points.", "The Curie–Weiss temperature is much rougher than an ordering temperature, and can have the wrong sign where couplings compete.", "With the same couplings, quantum spins S would have mean-field and Curie–Weiss temperatures (S + 1)/S times as large as these classical ones.", "With a U the couplings and magnons may still be too strong. Classical spins order too low, which can hide that in the temperature.", "An element's sites are numbered as they come in the structure.", "The values leave out spin–orbit coupling.", "The remaining notes are on the crystal's structure and ground state.", "In our tests on oxides, the gap in r²SCAN with a U missed measured ones by 0.5 eV on average, and was about as often too wide as too narrow.", "r²SCAN+U can choose the wrong magnetic order, or give one to a crystal that really has none.", "With a U, an order of the d orbitals can distort a crystal far more than it really does."], "caution": "Some of these results are doubtful; see the notes after them.", "structure": {"cell": {"a": 9.811, "b": 5.621, "c": 6.526, "beta": 122.82}, "sites": [["Tl", "2a", 0, 0, 0], ["Ni", "2d", 0, 0.5, 0.5], ["Co", "2c", 0, 0, 0.5], ["Co", "4f", 0.25, 0.25, 0.5], ["O", "4i", 0.2244, 0, 0.6713], ["O", "4i", 0.2463, 0, 0.3027], ["O", "8j", 0.0214, 0.2492, 0.3244]], "relaxed_in": "r²SCAN+U (U = 2.4 eV on Ni and 2.3 eV on Co)", "starting_structure": "a calculated one, made by putting other elements into a structure from the Materials Project or the Crystallography Open Database and relaxing it with the learned potential PET-OMat"}, "values": {"neel_temperature_K": null}, "ground_state": {"method": "r²SCAN+U", "program": "dft", "energy_above_hull_meV_per_atom": 87, "magnetic_order": "antiferromagnetic"}, "notes_on_the_results": {"notes": ["The fit is too poor for any of the figures below to be given as a value. Such a misfit comes from couplings of more than two spins, from orbitals that are filled differently in different orders, or from longer couplings than could be fitted.", "They are fitted to E = −Σ J e·e over pairs of unit vectors, so a positive J favours parallel spins. There are 7 couplings, out to 5.7 Å, which take in those of longer bonds. Of the couplings, 5 are too small to tell from none, and taken as none. The fit misses the energies by 1.2 meV per spin, where those energies span 13 meV per spin. The spins are Ni 1.0 and Co1 1.0 μB, by the orders' net moments.", "The chief couplings in meV, each with the first atom's number of such neighbours: Ni–Ni +2.68 (4 at 5.65 Å); Co1–Co1 +2.48 (4 at 5.65 Å).", "All of one atom's couplings add up to: Ni +10.7, Co1 +9.93 meV.", "In the model this order is stable against every small turn, so no spiral, canting or other order lies lower.", "In a classical Monte Carlo (UppASD) it orders at 18 K, against 41 K in mean field. In one direction its order has next to no stiffness, since its layers or chains are hardly coupled or since couplings cancel, and a lone layer or chain of such spins never quite orders. So the Monte Carlo's figure is only an estimate: the temperature at which the order spreads across the finite sample that was simulated, or across one of its layers. Whether and where the real crystal orders would depend on its anisotropy and on quantum fluctuations, which are left out. The Curie–Weiss temperature is +40 K for these classical spins.", "Magnons, by UppASD's linear spin-wave theory without anisotropy: their band is 43 meV wide, and a softer mode lies below the long waves, so no speed is given for them.", "The remaining notes are on the crystal's structure and ground state.", "The crystal's relaxation began in space group R-3m with 13 atoms in the primitive cell, and didn't keep that symmetry."]}, "run_times": {"this_property": ["r²SCAN+U single point, 19 runs (spin-polarised): from 10 s (26 atoms, 60 k-points) to 3.0 min (52 atoms, 36 k-points) on 16 vCPUs, summing to 20 min.", "UppASD, classical Heisenberg Monte Carlo temperature scan with the model's ground state and spin waves (4 spins and 8 couplings per cell, supercells of some thousands of spins): 26 s on 16 vCPUs (Intel Xeon).", "Together these used 5.4 vCPU-hours."]}}